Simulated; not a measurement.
{"formula": "FeSnRuO6", "space_group": "P4_2nm", "property": "orbital make-up of the electronic states", "method": {"name": "r²SCAN+U (U = 2.5 eV on Fe), with Löwdin's projections of the states", "program": "our DFT code", "known_error": "In our tests on eleven compounds of Cr to Ni, VASP's U, which acts on other orbitals than our DFT code's, gave the d states 1 to 9 points more of the valence edge, in one made the lowest empty state another band's, and moved the d states' centre up by up to 0.4 eV and the anion's p down by up to 0.6 in the five where those were compared, while another choice of orbitals often changes a share by 10 to 60% of itself."}, "notes": ["Our DFT code projects the states on free atoms' orbitals, made orthogonal by Löwdin's method, and our own script averages over energy, so counts and shares are approximate.", "A shell's centre is the mean energy of the middle 80% of its filled states, over all its element's atoms, and its marks are the means around their 10% and 90% points. Its count includes its share of the bonds, so a formally empty shell has one too.", "What a shell has below the lowest energy that is counted, as in the 2s bands of N, O and F, is left out, so its count can be short.", "Energies are from the Fermi level, and states are counted down to −12 eV, or −17 for Sn 5s. A shell may have gaps between its marks, so its centre is a mean and needn't be a level. Weight in a distant band can pull a mark far out, and the centre too.", "The U lowers the filled states of the shell that it acts on and raises the empty ones, so these figures depend on its size.", "Densities of states are of both spins, and are converged to about 5%, except beside narrow peaks and in dips. Those at the Fermi level are averaged over about 0.1 eV, so beside a steep edge they take in its tail.", "The rest of the states lies in shells that aren't named, such as most elements' outer s, or in no orbital, as between the atoms. Most metals' empty p shells aren't projected on, so their neighbours' counts and shares take in part of that weight.", "These states are calculated without spin–orbit coupling, which would split Sn 5p.", "The remaining notes are on the crystal's structure and ground state.", "The magnetic orders were compared without spin–orbit coupling, which is strong on Ru, and can change which is lowest.", "r²SCAN+U can choose the wrong magnetic order, or give one to a crystal that really has none."], "caution": "The crystal's structure or ground state is in some doubt; see the notes after the results.", "structure": {"cell": {"a": 4.638, "c": 9.278}, "sites": [["Fe", "2a", 0, 0, 0], ["Sn", "2a", 0, 0, 0.3307], ["Ru", "2a", 0, 0, 0.665], ["O", "4c", 0.1881, 0.1881, 0.8281], ["O", "4c", 0.1941, 0.1941, 0.506], ["O", "4c", 0.2028, 0.2028, 0.1628]], "relaxed_in": "r²SCAN+U (U = 2.5 eV on Fe)", "starting_structure": "a calculated one from the Alexandria database"}, "values": {"filled_shells": {"Fe 3d": {"electrons_per_atom": 5.6, "centre_eV": -6.28, "lower_mark_eV": -7.7, "upper_mark_eV": -2.4}, "Sn 5s": {"electrons_per_atom": 0.6, "centre_eV": -7.29, "lower_mark_eV": -8.4, "upper_mark_eV": -3.8}, "Sn 5p": {"electrons_per_atom": 0.8, "centre_eV": -4.95, "lower_mark_eV": -7.2, "upper_mark_eV": -2.2}, "Ru 4d": {"electrons_per_atom": 5.5, "centre_eV": -4.45, "lower_mark_eV": -7.1, "upper_mark_eV": -0.9}, "O 2p": {"electrons_per_atom": 5.0, "centre_eV": -3.41, "lower_mark_eV": -6.7, "upper_mark_eV": -1.1}}, "states_at_the_fermi_level_per_eV_per_atom": 0.026, "mean_states_per_eV_per_atom_in_ranges_from_the_fermi_level": {"−1.5 to 0 eV": 0.47, "−0.3 to 0 eV": 0.12, "0 to 0.3 eV": 0.02, "0 to 1.5 eV": 0.19}, "shares_at_the_fermi_level_percent": {"O 2p": 63, "Ru 4d": 33, "Fe 3d": 1, "the rest": 1}, "states_at_the_fermi_level_per_eV_per_atom_of_its_element": {"Fe 3d": 0.003, "Sn 5s": 0.001, "Sn 5p": 0.0, "Ru 4d": 0.08, "O 2p": 0.025}}, "ground_state": {"method": "r²SCAN+U", "program": "our DFT code", "energy_above_hull_meV_per_atom": 35, "magnetic_order": "ferrimagnetic"}, "notes_on_the_results": {"notes": ["Within 1.5 eV of the Fermi level the density of states, per eV and atom and averaged over about 0.1 eV, is highest (0.94) at the lower end of that range. Within 1.5 eV of the Fermi level it is lowest (0.018) at +0.10 eV.", "The remaining notes are on the crystal's structure and ground state.", "The electrons with a U may settle in several states, and this is the lowest that a search found in this cell.", "The crystal comes out as a metal with its U, which suits insulators: a U favours moments, and an order of charges or orbitals that would open a gap can be missed."]}, "run_times": {"this_property": ["Our DFT code, r²SCAN+U single point with density of states (18 atoms, 256 k-points, 1,372-point k-mesh for the density of states, spin-polarised): 1.8 min on 16 vCPUs (AMD EPYC)."]}}